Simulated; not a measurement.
{"formula": "Mg2O(SO4)", "space_group": "C2/m", "property": "spin–orbit splittings at the band edges", "method": {"name": "r²SCAN with spin–orbit coupling", "program": "dft", "known_error": "In our tests on 11 semiconductors with no atom heavier than tellurium, r²SCAN's split-off energies were typically 5% under the measured ones (in Carrier and Wei, arXiv:cond-mat/0403409), while its gaps are usually too narrow, and its spin splittings have had only one test against measurement (Sakano et al., arXiv:1205.3005)."}, "notes": ["The bands, and so the gap, were made self-consistent with spin–orbit coupling, with no atom moved.", "The crystal has an inversion, which with time reversal keeps every level twofold, so no band's spins are split.", "Coordinates of k are in the reciprocal axes of the conventional cell.", "The remaining notes are on the crystal's structure and ground state.", "The gap in r²SCAN is typically 20 to 30% too narrow, by our tests."], "values": {"r²SCAN_gap_without_the_coupling_eV": 5.35, "r²SCAN_gap_with_the_coupling_eV": 5.35, "valence_top_at": "zone-boundary point k = (0, 0, 0.5)", "conduction_bottom_at": "Γ", "valence_spin_splitting_meV": 0, "valence_spin_splitting_coefficient_α_eV_Å": 0, "conduction_spin_splitting_meV": 0, "conduction_spin_splitting_coefficient_α_eV_Å": 0}, "structure": {"cell": {"a": 9.616, "b": 6.316, "c": 7.85, "beta": 122.18}, "sites": [["Mg", "4e", 0.25, 0.25, 0], ["Mg", "4i", 0.0714, 0, 0.2095], ["S", "4i", 0.3839, 0, 0.7054], ["O", "4i", 0.1578, 0, 0.0384], ["O", "4i", 0.2666, 0, 0.4891], ["O", "4i", 0.2977, 0, 0.8158], ["O", "8j", -0.0089, 0.3095, 0.7639]], "relaxed_in": "r²SCAN", "starting_structure": "a calculated one from the Open Quantum Materials Database"}, "ground_state": {"method": "r²SCAN", "program": "dft", "energy_above_hull_meV_per_atom": 50, "magnetic_order": "none"}, "notes_on_the_results": {"notes": ["Without the coupling, neither edge is a threefold level that lies clear of the other bands, so no split-off energy is given."]}, "run_times": {"this_property": ["r²SCAN+SOC single point with band energies (16 atoms, 48 k-points, with a search for the band edges over many further k-points): 10 s on 16 vCPUs (AMD EPYC)."]}}